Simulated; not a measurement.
{"formula": "CdAl2Te4", "space_group": "I-4", "property": "point defect", "of": {"defect": "interstitial Al"}, "method": {"name": "HSE06 supercell at one k-point, with the atoms held where r²SCAN+rVV10 left them after a search in PBEsol, and corrected for its size", "program": "VASP 6.6.1, with our DFT code for the band gap and the permittivities, and pydefect 0.10.1 for the correction"}, "notes": ["Charges from +3 to +1 were calculated, in a supercell of 56 atoms whose images lie 12.4 Å apart. There, at one mean-value k-point, away from Γ, VASP relaxed eight defect structures with PBEsol, and then, with r²SCAN+rVV10, the best at each charge that the defect held. A relaxation stops, often at its first step in the second functional, once it is predicted to gain under 4 meV more in the first or 8 meV in the second, and that gain is counted. One that runs out of steps may have up to 50 meV left. The size correction (after Kumagai and Oba) uses a static permittivity of 9.5 to 9.6 by axis.", "Each charge's spin was chosen at a k-point that splits degenerate levels, and in PBEsol unless another came close there, so a higher one may be the true one. Only its likeliest places were calculated, so a lower one may have been missed. Only the nearest neighbours are listed, so longer bonds may be left out.", "The remaining notes are on the crystal's structure and ground state.", "The gap in r²SCAN+rVV10 is typically 20 to 30% too narrow, by our tests.", "With spin–orbit coupling a gap in r²SCAN+rVV10 is usually too narrow, so it needn't be nearer the real one than the gap without."], "caution": "Some of these results are doubtful; see the notes after them.", "structure": {"cell": {"a": 6.193, "c": 11.782}, "sites": [["Cd", "2a", 0, 0, 0], ["Al", "2b", 0, 0, 0.5], ["Al", "2c", 0, 0.5, 0.25], ["Te", "8g", 0.2261, 0.2455, 0.6378]], "relaxed_in": "r²SCAN+rVV10", "starting_structure": "a calculated one from the Materials Project"}, "values": {"host_band_gap_eV": 2.57, "stable_charges": [3, 2, 1, 0], "further_charges_may_be_stable": true, "transition_levels": [{"charges": "+3/+2", "above_valence_band_eV": 1.46, "below_conduction_band_eV": 1.12}, {"charges": "+2/+1", "above_valence_band_eV": 1.49, "below_conduction_band_eV": 1.09}, {"charges": "+1/0", "above_valence_band_eV": 2.54, "below_conduction_band_eV": 0.04, "kind": "shallow donor"}]}, "ground_state": {"method": "r²SCAN+rVV10", "program": "our DFT code", "energy_above_hull_meV_per_atom": 0, "magnetic_order": "none"}, "notes_on_the_results": {"notes": ["VASP then ran HSE06 on three of the defect's structures and on the perfect cell, with the atoms held. Those are the states that were stable in r²SCAN or might become so, and the hybrid hasn't tested any other charge. The valence-band top is the perfect cell's highest level, moved by r²SCAN's step from its k-point to the true top, and the gap of 2.6 eV is HSE06's by our DFT code. These values leave out spin–orbit coupling, which narrows the ground state's gap by 0.26 eV.", "As the Fermi level rises through the gap, the defect's charge goes from +3 to +2, then +1, then 0. (+3/+2) lies 1.46 eV above the valence-band top and 1.12 eV below the conduction-band bottom. (+2/+1) lies 1.49 eV above the valence-band top and 1.09 eV below the conduction-band bottom. (+1/0) is shallow: no supercell had that charge, and a hydrogen-like model with a calculated band mass of 0.25 free-electron masses binds it by roughly 0.037 eV. No negative state was found to be stable in the gap.", "Counting from the valence-band top, the study from r²SCAN+rVV10's energies, in the same gap, has (+3/+2) at 1.40 eV; (+2/+1) at 1.58 eV; (+1/0) shallow, about 0.037 eV from the conduction-band bottom by a hydrogen-like model.", "At a charge of +3, it has 4 Te at 2.65 Å. At a charge of +2, with one unpaired electron and 38% of the atoms' spin on one Al, it has 4 Te at 2.73 Å. At a charge of +1, it has 4 Te at 2.78 to 2.99 Å.", "No run was made at a charge of 0, so a deeper state there isn't ruled out. No run was made at a negative charge, since the search stops where PBEsol shows no level of the defect's own for more electrons, so such a state isn't ruled out.", "A shallow level's depth isn't the hybrid's own, since the model takes its mass and permittivity from the study in r²SCAN. The charge +2 is stable by only 0.02 eV, which is within this method's error, so it may not be stable at all. HSE06 often makes so wide a gap too narrow, by a few tenths of an eV or, in the widest, by over 2 eV, so levels may lie further from one edge or both than is given, and one just inside the true gap may be missed."], "on_the_method": {"known_error": "This sort of defect wasn't checked systematically, but donors' levels deeper than 0.1 eV were 0.3 eV from measured ones on average, and anion vacancies' 0.5 eV."}}, "run_times": {"this_property": ["Our DFT code, r²SCAN single point, 2 runs (7 atoms): 9 s (4×4×4 k-mesh) and 17 s (200 k-points) on 4 vCPUs (AMD EPYC).", "Our DFT code, r²SCAN single point with band energies, 2 runs (7 atoms, 4×4×4 k-mesh): 11 s (bands at 26 k-points) and 18 s (bands at 62 k-points) on 4 vCPUs (AMD EPYC).", "Our DFT code, HSE06 single point with band energies (7 atoms, 4×4×4 k-mesh, bands at 2 k-points): 56 s on 16 vCPUs (AMD EPYC).", "Our DFT code, r²SCAN single point with band energies (7 atoms, 75 k-points, bands at 4 k-points): 9 s on 4 vCPUs (Intel Xeon 6975P-C).", "Our DFT code, r²SCAN DFPT Γ-point phonons, permittivity and Born charges with their ground state (7 atoms, 75 k-points, 7×7×7 k-mesh for the density and further k-points of its own for the field's response): 2.2 min on 4 vCPUs (AMD EPYC 9R45).", "pydefect, finite-size charge corrections, 14 runs: 2 to 3 s each on 4 vCPUs, summing to 30 s.", "Its runs, timed or not, include those on the perfect crystal, and the semilocal search for the defect's structures."]}}